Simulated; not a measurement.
{"formula": "Bi10Mo3O24", "space_group": "C2", "property": "Seebeck coefficient against doping and temperature", "of": {"carriers": "holes"}, "method": {"name": "Boltzmann equation at a constant relaxation time, on r²SCAN's bands with spin–orbit coupling", "program": "The DFT code and BoltzTraP2 26.3.1", "known_error": "In our only tests with gaps over 1 eV in r²SCAN, on three oxides and TiCoSb, whose gaps reach 2.2 eV, it fell short of all 14 measured coefficients, typically by a third. Our checks add no k-points between the lines that a note describes, so a value can occasionally be off by several times what they show, above all where many bands cross near an edge, as in a supercell."}, "notes": ["Each mass is that of one parabolic band with as many holes and the same conductivity or Seebeck coefficient.", "The values without an axis are for grains of all orientations side by side. In so low a symmetry the axes are the conductivity's principal ones, which are found anew at each doping and temperature.", "While one sign of carrier conducts, the coefficient depends on how the relaxation time changes with energy, and not on its length. The second set of values has scattering in proportion to the density of states, which in doped crystals missed measurements by more, nearly always falling short, and sometimes had the wrong sign.", "Doping only moves the Fermi level in the static crystal's bands, which is crude at 10²¹ per cm³. Phonon drag and polarons are left out, and whether the crystal can be so doped or so heated isn't calculated.", "The remaining notes are on the crystal's structure and ground state.", "With spin–orbit coupling a gap in r²SCAN is usually too narrow, so it needn't be nearer the real one than the gap without."], "caution": "Some of these results are doubtful; see the notes after them.", "values": {"net_doping_per_cm3": [1e+18, 1e+19, 1e+20, 1e+21], "seebeck_coefficient_microvolt_per_K": {"300 K": [734, 535, 336, 132], "600 K": [782, 584, 385, 186], "900 K": [811, 613, 414, 215]}, "seebeck_coefficient_with_scattering_by_density_of_states_microvolt_per_K": {"300 K": [755, 556, 358, 164], "600 K": [813, 615, 416, 218], "900 K": [832, 633, 435, 233]}, "seebeck_coefficient_by_axis_microvolt_per_K": {"best conducting": {"300 K": [736, 538, 339, 136], "600 K": [779, 581, 382, 182], "900 K": [799, 600, 402, 200]}, "second": {"300 K": [743, 545, 346, 146], "600 K": [804, 606, 408, 212], "900 K": [838, 640, 442, 244]}, "third": {"300 K": [717, 519, 319, 108], "600 K": [758, 559, 360, 160], "900 K": [799, 600, 402, 207]}}, "conductivity_over_relaxation_time_1e18_per_ohm_m_s": {"300 K": [0.0029, 0.029, 0.29, 2.5], "600 K": [0.0021, 0.021, 0.21, 1.9], "900 K": [0.0018, 0.018, 0.18, 1.7]}, "conductivity_over_relaxation_time_by_axis_1e18_per_ohm_m_s": {"best conducting": {"300 K": [0.0046, 0.046, 0.45, 3.9], "600 K": [0.0033, 0.033, 0.33, 3.0], "900 K": [0.0027, 0.027, 0.27, 2.5]}, "second": {"300 K": [0.0021, 0.021, 0.21, 1.8], "600 K": [0.0018, 0.018, 0.17, 1.7], "900 K": [0.0017, 0.017, 0.17, 1.6]}, "third": {"300 K": [0.002, 0.02, 0.2, 1.6], "600 K": [0.0012, 0.012, 0.12, 1.0], "900 K": [0.00094, 0.0094, 0.093, 0.85]}}, "fermi_level_below_the_valence_band_top_eV": {"300 K": [-0.18, -0.12, -0.06, 0.01], "600 K": [-0.39, -0.27, -0.15, -0.02], "900 K": [-0.62, -0.44, -0.26, -0.07]}, "conductivity_mass_in_electron_masses": {"300 K": [9.7, 9.7, 9.8, 12], "600 K": [13, 13, 14, 15], "900 K": [16, 16, 16, 17]}, "seebeck_mass_in_electron_masses": {"300 K": [6.4, 6.4, 6.3, 5.1], "600 K": [4.7, 4.7, 4.6, 4.3], "900 K": [3.9, 3.9, 3.9, 3.7]}, "highest_power_factor_over_relaxation_time_1e10_W_per_m_K2_s": {"300 K": 5.1, "600 K": 6.6, "900 K": 7.8}, "doping_at_that_power_factor_per_cm3": {"300 K": 5e+20, "600 K": 1e+21, "900 K": 1e+21}, "seebeck_coefficient_at_that_power_factor_microvolt_per_K": {"300 K": 194, "600 K": 190, "900 K": 215}, "gap_of_these_bands_eV": 2.91}, "structure": {"cell": {"a": 23.734, "b": 5.658, "c": 8.729, "beta": 95.89}, "sites": [["Bi", "4c", 0.0367, 0.0003, 0.324], ["Bi", "4c", 0.0759, 0.5, 0.5907], ["Bi", "4c", 0.1483, 0.4789, 0.2475], ["Bi", "4c", 0.1929, 0.9182, 0.5458], ["Bi", "4c", 0.2397, 0.4764, 0.8126], ["Mo", "2a", 0, 0.5169, 0], ["Mo", "4c", 0.1265, 0.9575, 0.9251], ["O", "2b", 0, 0.2047, 0.5], ["O", "2b", 0, 0.7186, 0.5], ["O", "4c", 0.0102, 0.3472, 0.8353], ["O", "4c", 0.06, 0.6987, 0.0512], ["O", "4c", 0.0757, 0.892, 0.7666], ["O", "4c", 0.1029, 0.2669, 0.405], ["O", "4c", 0.1086, 0.1364, 0.0813], ["O", "4c", 0.1084, 0.7557, 0.4247], ["O", "4c", 0.171, 0.7153, 0.9892], ["O", "4c", 0.1757, 0.1386, 0.8372], ["O", "4c", 0.1757, 0.5725, 0.6438], ["O", "4c", 0.222, 0.7493, 0.3478], ["O", "4c", 0.2231, 0.2642, 0.313]], "relaxed_in": "r²SCAN", "starting_structure": "a calculated one from the Materials Project"}, "ground_state": {"method": "r²SCAN", "program": "dft", "energy_above_hull_meV_per_atom": 0, "magnetic_order": "none"}, "notes_on_the_results": {"notes": ["The holes are so heavy that they may hop rather than move in bands, which the calculation assumes.", "The bands have a gap of 2.91 eV, against a gap of 3.04 eV without spin–orbit coupling.", "Within 0.3 eV of their top, the valence bands have maxima at the zone-boundary point k = (1, 0, −0.5) (one valley), at a point near k = (1, 0.42, 0) (one valley, with one spin, 0.07 eV lower), at a point near k = (0.28, 0.33, 0.19) (2 valleys, with one spin, 0.09 eV lower), at the zone-boundary point k = (0.5, 0.5, 0) (one valley, 0.16 eV lower) and further off at other points. Here k is in the reciprocal axes of the conventional cell. Valleys with a barrier of under 15 meV between them count as one. Where the coupling parts the spins, a valley that is named for a point may lie beside it. Where two bands cross, the interpolation can make the crossing look like a valley.", "The sums count the calculated bands' states within 1.2 eV of the band edges, with BoltzTraP2's limit on the Fermi function's argument (fd._FD_XMAX) set to 60. For the second set, our script finds the mean squared velocity at each energy in bins of 0.005 meV, on up to eight randomly shifted k-meshes.", "BoltzTraP2 interpolated the bands from 433 k-points that symmetry leaves distinct, and misses further points near the edges by about 1 meV. The crystal's lattice planes lie up to 11.8 Å apart, so each k-point near a band edge was put on a line of 16 across the zone, at right angles to those planes. As a check, the sums were repeated with lines of half as many, and with a Fourier series that is smoother from one line to the next, each time with other random shifts. That changes the given tables of Seebeck coefficients and conductivities by 4% or less, with a coefficient's size taken as at least 86 μV/K and at most 500.", "The highest power factor is sought among the dopings of 10¹⁷ to 10²¹ per cm³ that give the coefficient the carriers' own sign, and leave the Fermi level within 0.5 eV of the gap. At 900 K it is still rising at one of those limits.", "The remaining notes are on the crystal's structure and ground state.", "The ground state's band edges weren't searched for again with spin–orbit coupling, so its gap with that may be too wide.", "Without spin–orbit coupling, a wide gap in r²SCAN of an oxide of Bi is typically within about 10% of the measured edge of absorption."]}, "run_times": {"this_property": ["r²SCAN+SOC single point with band energies, 6 runs (37 atoms, 25 k-points): from 1.7 min (bands at 25 k-points) to 12 min (bands at 95 k-points) on 16 vCPUs, summing to 39 min.", "BoltzTraP2, band interpolation and Boltzmann transport, 3 runs (37 atoms, 56 bands): from 25 s (221 irreducible k-points) to 37 s (433 irreducible k-points) on 4 vCPUs (AMD EPYC), summing to 94 s.", "BoltzTraP2, band interpolation and search for valleys (37 atoms, 56 bands, 61 irreducible k-points): 3 s on 4 vCPUs (AMD EPYC).", "Together these used 11 vCPU-hours."]}}